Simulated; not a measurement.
{"formula": "Li2SnBr4", "space_group": "C2/m", "property": "Bader charges", "method": {"name": "r²SCAN+rVV10, with Bader's analysis of the density", "program": "our DFT code", "known_error": "In our tests on over 100 crystals, our DFT code's and VASP's mean charges of an element differed by 0.01 e in the median, and by about 0.3 e at most, in perchlorates, where our DFT code's match a calculation with all the electrons."}, "notes": ["Sites are numbered by element in the order of the structure's list, and are given only where an element's atoms differ by 0.05 e or more.", "A Bader charge is not an oxidation state: in a salt it's usually smaller, and in an alloy it also counts how the atoms share the space.", "Our own script averages the atoms' charges, and gives any maximum of the density on a bond between two like atoms of a non-metal or metalloid to those atoms.", "The values leave out spin–orbit coupling.", "The remaining notes are on the crystal's structure and ground state.", "The gap of a halide in r²SCAN+rVV10 is typically 25 to 35% too narrow, by our tests."], "caution": "The crystal's structure or ground state is in some doubt; see the notes after the results.", "structure": {"cell": {"a": 14.26, "b": 4.298, "c": 6.664, "beta": 109.95}, "sites": [["Li", "4i", 0.2923, 0, 0.3449], ["Sn", "2a", 0, 0, 0], ["Br", "4i", 0.1322, 0, 0.4555], ["Br", "4i", 0.362, 0, 0.0356]], "relaxed_in": "r²SCAN+rVV10", "starting_structure": "a calculated one from the Alexandria database"}, "values": {"mean_charges_e": {"Li": 0.91, "Sn": 1.21, "Br": -0.75}, "charges_of_unlike_sites_e": {"Br1": -0.81, "Br2": -0.7}, "mean_basin_volumes_Å3": {"Li": 4.0, "Sn": 23.6, "Br": 39.8}}, "ground_state": {"method": "r²SCAN+rVV10", "program": "our DFT code", "energy_above_hull_meV_per_atom": 47, "magnetic_order": "none"}, "notes_on_the_results": {"notes": ["The remaining notes are on the crystal's structure and ground state.", "The crystal's relaxation moved far from the starting structure."]}, "run_times": {"this_property": ["Our DFT code, r²SCAN+rVV10 single point with Bader charges (7 atoms, 225 k-points): 11 s on 4 vCPUs (AMD EPYC)."]}}